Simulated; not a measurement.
{"formula": "C4H6O7Sr", "space_group": "P2_1", "property": "lattice thermal conductivity", "of": {"temperature_K": 300}, "method": {"name": "the phonons' Boltzmann equation with three-phonon, four-phonon and isotope scattering, and wave-like tunnelling between branches, on forces from r²SCAN+rVV10", "program": "The DFT code, phono3py 4.13 and FourPhonon 1.3, with our own scripts for the force constants", "known_error": "In our tests near 300 K, some in PBEsol, crystals that were too anharmonic for this method or had imaginary modes came out at 0.3 to 4 times the measured value."}, "notes": ["An element's sites are numbered in the order in which the structure lists them.", "Wavevectors q are in the reciprocal axes of the conventional cell.", "The remaining notes are on the crystal's structure and ground state.", "The gap in r²SCAN+rVV10 is typically 20 to 30% too narrow, by our tests."], "caution": "Some of these results are doubtful; see the notes after them.", "structure": {"cell": {"a": 6.537, "b": 7.041, "c": 7.748, "beta": 98.17}, "sites": [["Sr", "2a", 0.1062, -0.0011, 0.105], ["H", "2a", 0.0925, 0.1452, 0.4608], ["H", "2a", 0.2144, 0.7451, 0.5362], ["H", "2a", 0.3578, 0.1602, 0.8221], ["H", "2a", 0.3786, 0.2106, 0.4096], ["H", "2a", 0.438, 0.5292, 0.4045], ["H", "2a", 0.5049, 0.0348, 0.9515], ["C", "2a", 0.1465, 0.4929, 0.2514], ["C", "2a", 0.2066, 0.5937, 0.5674], ["C", "2a", 0.2865, 0.4753, 0.4263], ["C", "2a", 0.3512, 0.5556, 0.7373], ["O", "2a", 0.0011, 0.5399, 0.5819], ["O", "2a", 0.0781, 0.344, 0.1744], ["O", "2a", 0.1106, 0.6571, 0.1895], ["O", "2a", 0.2788, 0.4987, 0.8693], ["O", "2a", 0.3043, 0.2867, 0.49], ["O", "2a", 0.3698, 0.0371, 0.8778], ["O", "2a", 0.4583, 0.0803, 0.2676]], "relaxed_in": "r²SCAN+rVV10", "starting_structure": "a measured one from the Crystallography Open Database"}, "values": {"conductivity_W_per_m_K": null}, "ground_state": {"method": "r²SCAN+rVV10", "program": "dft", "energy_above_hull_meV_per_atom": 120, "magnetic_order": "none"}, "notes_on_the_results": {"notes": ["The conductivity isn't settled, since the calculation gives its phonons a mean width of 72.0% of their frequencies, counting none as over 100%, which is too wide for the method, whose limit is 8%. That width may be the method's error, since the crystal has stiff bonds, with phonons up to 3761 cm⁻¹, and where such bonds swing, as in a molecular ion, this method can overstate four-phonon scattering. Without four-phonon scattering, whose calculated rates are unsure once they are so high, the mean width would be 6.4%. The fitted force constants give no imaginary phonon.", "The solution itself came to 1.65 W/(m K), as a mean over directions. That and the figures below may be far off, and count as no values. In our tests, crystals that were too anharmonic mostly came out at 0.4 to 0.9 times their measured conductivities, but CuI at 4 times. The force constants were fitted to the forces in 142 randomly displaced supercells, with Born charges found by perturbation theory with r²SCAN.", "By direction, the solution came to 1.24 W/(m K) along a, 2.43 along b and 1.23 along c, and its principal values are 1.09, 1.43 and 2.43. The lowest lies 40° from c.", "The heat capacity is 2.00 MJ/(m³ K). In displacements as large as classical thermal motion's, the cubic forces are 14% of the harmonic ones. The strongest bonds set that figure, which says little of a loosely held atom. Over all the modes, most of which carry little heat, the phonons' widths are on average 72.0% of their frequencies, and would be 6.4% without four-phonon scattering. Four-phonon collisions make 77% of the scattering of those that carry the heat.", "Half of the heat is carried by phonons below 123 cm⁻¹, and nine tenths below 834, in a spectrum that reaches 3761 and whose widest gap runs from 1646 to 3012. Half is carried by free paths of over 0.13 nm, in modes that hold 3.9% of the heat capacity. Half is carried by phonons that are faster than 1.2 km/s, and half by those that live longer than 0.13 ps. These medians follow whichever modes still carry the heat, so more scattering can raise them. Those figures are of the mean over directions. In the worst one, half of the heat is carried by modes that hold 1.2% of the heat capacity, and the carriers' velocities have a median component that way of 0.96 km/s, and their lifetimes a median of 0.16 ps. In the best, those are 1.4%, 0.87 km/s and 0.16 ps.", "By frequency, in steps of 200 cm⁻¹ from zero, the shares of the heat are 71, 16, 1, 2, 2 and 3%, with 4% above 1200. By branch, counted from the lowest at each wavevector, the first 6 carry 11, 18, 3, 1, 0 and 1%, and the other 102 together 66%.", "These are the 8 modes with the largest shares of the heat on this mesh of 125 wavevectors, each with its number of equivalent wavevectors, its frequency, speed and lifetime, and their joint share: branch 2 at q = (0, 0, 1/5), ×2, 26 cm⁻¹, 3.2 km/s, 0.47 ps, 8.1%; branch 2 at q = (0, 1/5, 0), ×2, 25 cm⁻¹, 2.5 km/s, 0.54 ps, 6.3%; branch 1 at q = (0, 0, 1/5), ×2, 22 cm⁻¹, 2.6 km/s, 0.45 ps, 5.0%; branch 1 at q = (0, 1/5, 0), ×2, 18 cm⁻¹, 1.7 km/s, 0.34 ps, 1.8%; branch 13 at q = (2/5, 1/5, 1/5), ×4, 128 cm⁻¹, 1.8 km/s, 0.19 ps, 1.3%; branch 2 at q = (0, 1/5, 1/5), ×4, 41 cm⁻¹, 2.0 km/s, 0.08 ps, 1.0%; branch 32 at q = (1/5, 1/5, 0), ×4, 265 cm⁻¹, 1.5 km/s, 0.21 ps, 0.9%; branch 9 at q = (0, 0, 2/5), ×2, 93 cm⁻¹, 2.5 km/s, 0.11 ps, 0.9%. The modes nearest Γ also stand for the longer waves that the mesh misses, so their shares, and those of the lowest frequencies, depend on the mesh. The four-phonon rates are sampled at random, so the lifetime and share of a mode that is scattered mostly that way can be far off.", "It would be 17% higher without four-phonon scattering, the same with one isotope of each element, and the same by relaxation times, which treat every collision as resisting the flow. Tunnelling between modes gives 99% of it, or 1.6 W/(m K), which is left out of the shares of the heat above. In grains of 100 nm, whose walls scatter every phonon, it is 1.65 W/(m K), or 100% as much. That includes 1.6 W/(m K) of tunnelling, which was calculated again with the walls' scattering added to the modes' widths. Of the heat in those grains, tunnelling aside, half is carried below 124 cm⁻¹ and nine tenths below 834, and the lowest three branches carry 31%. With tunnelling, the conductivity within such a grain is 1.24 W/(m K) along a, 2.43 along b and 1.23 along c. Tunnelling isn't calculated again for the mean values without four-phonon scattering and with one isotope of each element, but is held at 1.6 W/(m K).", "By the fitted force constants, the lowest optical mode at Γ is 54 cm⁻¹, with 70% of its kinetic energy on O (42% on O4 and 16% on O6) and 13% on Sr; and the lowest mode of the waves that double the cell, at q = (1/2, 0, 1/2), is 28 cm⁻¹, moving the atoms mostly along b, with 63% of its kinetic energy on O (24% on O4 and 13% on O6) and 22% on Sr. Under 40 cm⁻¹ the fit can be off by tens of cm⁻¹, and can hide a weak instability. A mode can be low because its atoms are heavy, so these shares needn't show which atom is held most loosely.", "At 300 K its phonons are strongly damped. Heat then also shifts their frequencies, which is left out, and can change the value by a third or more. The widths and the four-phonon share may be too high, and the conductivity too low, since the crystal has stiff bonds, with phonons up to 3761 cm⁻¹, and where such bonds swing, as in a molecular ion, this method can overstate four-phonon scattering. Hydrogen's zero-point motion is large, and its effect on the force constants is left out. In our test, r²SCAN gave LiH 1.5 times its measured conductivity, and NaH 3 times a pressed pellet's.", "In its harmonic spectrum, by frozen waves, a mode at Γ or on the zone's boundary is too soft, beside the calculation's noise, to be sure of its frequency or that it's real.", "The remaining notes are on the crystal's structure and ground state.", "Learned potentials relaxed some other structures of this formula and put them higher, and DFT didn't calculate them, so one may still be lower."]}, "run_times": {"this_property": ["Drawing of randomly displaced supercells: 12 s on 4 vCPUs (Intel Xeon).", "r²SCAN+rVV10 single point, 146 runs: from 5 s (108 atoms, 4 k-points) to 63 s (180 atoms, 2×2×2 k-mesh) on 16 vCPUs, summing to 44 min.", "r²SCAN DFPT permittivity and Born charges with their ground state (36 atoms, 36 k-points, further k-points of its own for the field's response): 44 s on 4 vCPUs (Intel Xeon Platinum 8488C).", "phono3py and FourPhonon, phonon Boltzmann transport with three-phonon scattering and randomly sampled four-phonon processes, after a fit of force constants to given forces (36 atoms, 125 three-phonon q-points): 31 min on 32 vCPUs (AMD EPYC).", "Together these used 29 vCPU-hours."]}}